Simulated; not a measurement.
{"property": "migration barrier of a dopant or an impurity", "host": "Si2N2O", "host_structure": "orthorhombic", "guest": "Al", "defect": "interstitial Al", "charge": 1, "unpaired_electrons": 0, "choice_of_charge": "A rough first look in r²SCAN tried the charges +3 and +1. This one was taken as the lowest of those over part of the gap. It needn't be the stable one at a given Fermi level.", "definition": "The highest point of the lowest path that was found on which the guest can travel without end in at least one direction, counted from the defect's lowest form (a form is a relaxed local minimum), at a fixed charge and spin. As for diffusion in equilibrium, the path needn't pass through that form, though a guest that starts there has to get out of it first. The guest may take a host atom's site while that atom stays beside it (within 3.3 Å for the lowest form, unless the path has a lower one, and about 4.7 Å on the way, or 0.3 Å more in the larger cell). It leaves out the energy to form the defect, and any trapping at others.", "method": "Plane-wave PAW DFT in our DFT code, on the host's r²SCAN lattice, with the supercell fixed and all atoms free. Forms were relaxed from many starts and joined by climbing-image elastic bands, in r²SCAN at 420 eV, in 80 sites with one mean-value k-point. The search then went on from its low forms and hops in 240 sites with the Γ point. In all it took 115 relaxations and 106 bands in r²SCAN. r²SCAN's barrier is from single points on the deciding structures, at 520 eV with one mean-value k-point. HSE06's adds to each of those the change from r²SCAN to HSE06 in the 80-site cell, where both relaxed the forms and the bands. HSE06 had no search of its own. The barrier has no spin polarisation. Single points at 420 eV, with the searches' k-points, then tested the lowest form and the highest saddle against r²SCAN's triplet and, if that lay under 2.5 eV above, against a start with opposite spins. Warnings about magnetism can come from those. A charged cell has a uniform background, and no correction, which would nearly cancel in a barrier. There is no zero-point, thermal, spin–orbit or added dispersion term.", "known_errors": "Against measured barriers of interstitials, r²SCAN missed 13 in covalent semiconductors, mostly silicon, by 0.11 eV on average (at worst 0.75 too low); 5 of H, Li and He in TiO₂, SnO₂ and In₂O₃ by 0.42 eV on average (at worst 1.15 too low); and 10 loosely measured ones, most in nitrides, by 0.43 eV on average (at worst 1.15 too low). HSE06 did about as well. None was of a halogen or in HfO₂, ZrO₂ or Al₂O₃, and a measured barrier can include trapping or be along a harder direction. The search can miss a lower form or path. A second one, with other random starts and twice the effort, moved 3 of 97 barriers by over 0.1 eV. VASP, on the same structures, came within 0.02 eV of 18 r²SCAN barriers of closed-shell defects in hosts with a gap, on average, and 0.11 at worst.", "migration_barrier_eV": {"r2SCAN": 0.71, "HSE06": 0.57}, "r2SCAN_barrier_is_for_travel": "along [0 0 1]", "directions": {"about": "These are r²SCAN's as relaxed, and those by extent count from form A. Directions and planes are in the conventional cell, and stand for their equivalents, which together may span more dimensions than one path does. All but the lowest had a lighter search, and so are upper bounds.", "r2SCAN_barriers_by_extent_of_travel_eV": {"along [0 0 1]": 0.71, "within the (0 1 0) plane": 2.92, "in all three dimensions": 3.23}, "if_it_never_rests_on_a_host_site": {"r2SCAN_barrier_eV": 0.23, "from_a_form_whose_r2SCAN_energy_is_eV": 0.48, "which_is": "Al between the sites. Nearest to the guest are 1 O at 2.00 Å."}}, "path": {"about": "Structures and energies here are r²SCAN's as relaxed, before the final single points, and energies count from form A. A letter stands for all of a form's copies by symmetry, and a hop may be taken either way. Up to five of the lowest forms are listed, with those on the path. Other atoms than those named may lie well off their sites.", "forms": {"A": {"r2SCAN_energy_eV": 0.0, "is": "Al on a site of Si, with a displaced Si atom 2.7 Å from it. Nearest to the guest are 3 N at 1.77 to 1.89 Å and 1 O at 1.83 Å."}, "B": {"r2SCAN_energy_eV": 0.28, "is": "Al 0.3 Å from a site of Si, with a displaced Si atom 2.5 Å from it. Nearest to the guest are 1 O at 1.65 Å and 3 N at 1.84 to 1.93 Å."}, "C": {"r2SCAN_energy_eV": 0.33, "is": "Al on a site of Si, with a displaced Si atom 2.6 Å from it. Nearest to the guest are 3 N at 1.75 to 1.88 Å and 1 O at 1.83 Å."}, "D": {"r2SCAN_energy_eV": 0.48, "is": "Al between the sites. Nearest to the guest are 1 O at 2.00 Å."}, "E": {"r2SCAN_energy_eV": 0.51, "is": "Al between the sites. Nearest to the guest are 2 O at 2.41 to 2.51 Å, 2 N at 2.59 to 2.60 Å, 1 O at 2.74 Å, 2 N at 2.87 to 2.89 Å and 2 Si at 2.93 to 2.94 Å."}}, "hops": [{"hop": 1, "between": ["E", "D"], "largest_moves": "Al by 2.2 Å", "r2SCAN_energies_along_it_eV": [0.51, 0.56, 0.71, 0.65, 0.53, 0.48], "is_the_highest": true}, {"hop": 2, "between": ["E", "D"], "largest_moves": "Al by 0.5 Å", "r2SCAN_energies_along_it_eV": [0.51, 0.51, 0.51, 0.49, 0.48]}], "a_sequence_of_hops_that_repeats": [1, 2], "at_the_highest_saddle": "Nearest to the guest are 1 O at 1.90 Å.", "r2SCAN_top_of_the_lowest_path_found_that_passes_through_A_as_relaxed_eV": 2.92}, "r2SCAN_as_relaxed_by_sites_in_the_supercell_eV": {"80": 0.66, "240": 0.71, "80, for the larger cell's form and saddle": 0.66}, "structures": {"about": "The cells are the host's r²SCAN ones. The atoms are those within 4.5 Å of the guest, in Å from it, as r²SCAN relaxed them. The saddle needn't lie beside the lowest form.", "space_group": "Cmc2_1 (36)", "conventional_cell_ang": [[8.884, 0.0, 0.0], [0.0, 5.501, 0.0], [0.0, 0.0, 4.856]], "supercell_ang": [[8.884, 11.003, 0.0], [8.884, -11.003, 0.0], [8.884, 0.0, -14.568]], "lowest_form": ["Al 0.00 0.00 0.00", "N 0.23 -1.60 -0.71", "N 0.93 1.33 -0.72", "O -1.75 0.48 0.26", "N 0.16 -0.05 1.88", "Si -1.52 0.93 2.00", "Si -0.08 -1.67 -2.37", "Si 1.24 1.14 -2.37", "Si 1.18 -2.77 0.07", "Si -0.10 -1.66 2.57", "Si 1.22 2.81 0.07", "Si 1.25 1.16 2.57", "N 0.28 -0.12 -3.08", "N 0.77 2.61 1.76", "Si -3.38 0.01 0.09", "O -1.70 -1.82 2.29", "N 0.80 -2.86 1.76", "O 2.76 -2.40 -0.13", "O 2.78 0.77 2.26", "O -1.67 -1.96 -2.64", "N -3.57 -1.49 -0.67", "O 2.79 0.78 -2.66", "N 0.27 4.03 -0.66", "N -3.72 -0.15 1.78", "N 0.84 2.65 -3.12", "O 2.79 3.20 -0.08", "Si -3.23 -1.64 -2.36", "N 0.84 -2.90 -3.11", "N 0.87 -4.29 -0.66", "N -4.21 1.27 -0.68", "N 0.28 -1.50 4.22", "Si -3.30 -1.66 2.55", "N 0.84 1.27 4.23"], "highest_saddle": ["Al 0.00 0.00 0.00", "O 0.00 -1.78 0.68", "N -2.44 -0.77 0.12", "N 2.44 -0.77 0.12", "O 0.00 1.78 -1.96", "Si 1.66 -2.10 0.91", "Si -1.66 -2.10 0.91", "N -1.99 2.01 0.08", "N 1.99 2.01 0.08", "Si 1.59 1.91 -1.61", "Si -1.59 1.91 -1.61", "Si -2.89 0.76 0.87", "Si 2.89 0.76 0.87", "Si 2.86 -0.90 -1.58", "Si -2.86 -0.90 -1.58", "O 0.00 1.51 3.04", "N 2.47 0.60 -2.32", "N -2.47 0.60 -2.32", "N -2.49 0.60 2.53", "N 2.49 0.60 2.53", "N -1.93 -2.15 -2.31", "N 1.93 -2.15 -2.31", "O 0.00 3.79 0.60", "N -1.97 -2.17 2.56", "N 1.97 -2.17 2.56", "Si -1.58 3.51 0.86", "Si 1.58 3.51 0.86", "N 1.97 -3.55 0.11", "N -1.97 -3.55 0.11", "Si -1.57 1.85 3.29", "Si 1.57 1.85 3.29", "Si -1.58 -3.67 -1.57", "Si 1.58 -3.67 -1.57", "O 0.00 -3.99 -1.77", "Si 2.89 -0.90 3.31", "Si -2.89 -0.90 3.31"]}, "warnings_in_any_run_including_those_set_aside": {"cutoff_below_recommended": "The cutoff of 420 eV is below the recommended 500 eV.", "barrier_in_doubt": "The path is highest at an end point, so it has no barrier, to the accuracy of force_tolerance.", "neb_end_point": "The first end point is at least 0.003 eV higher than another geometry on the same side of the energy maximum, so the barrier from this end point is underestimated.", "lost_moment": "An atom or the cell lost its initial magnetic moment."}, "run_times": ["a first look at one charge, with several r²SCAN relaxations side by side, in our DFT code (81 atoms): 122 s on 16 vCPUs (AMD EPYC).", "a stretch of the search, which is many r²SCAN relaxations and elastic bands, in our DFT code, 2 runs (81 to 241 atoms): 1,982 to 6,105 s each on 16 vCPUs (AMD EPYC).", "r²SCAN single point, in our DFT code, 2 runs (81 atoms): 13 s each on 16 vCPUs (AMD EPYC).", "r²SCAN single point, at the higher cutoff and on the finer mesh, in our DFT code, 3 runs (241 atoms): 37 to 47 s each on 16 vCPUs (AMD EPYC).", "relaxations in r²SCAN and then in HSE06, in our DFT code (81 atoms): 56 s on 16 vCPUs (AMD EPYC).", "elastic bands in r²SCAN and then in HSE06, with their ends' relaxations, in our DFT code, 2 runs (81 atoms): 242 to 245 s each on 16 vCPUs (AMD EPYC).", "HSE06 single point, in our DFT code (81 atoms): 45 s on 16 vCPUs (AMD EPYC).", "r²SCAN single points that test a closed shell against spin-polarised states, in our DFT code (241 atoms): 207 s on 16 vCPUs (AMD EPYC).", "r²SCAN and HSE06 single points that test a closed shell against spin-polarised states, in our DFT code, 2 runs (81 atoms): 91 to 169 s each on 16 vCPUs (AMD EPYC)."]}